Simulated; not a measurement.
{"formula": "Sb2Te2Se", "space_group": "R-3m", "property": "spin–orbit splittings at the band edges", "method": {"name": "r²SCAN with spin–orbit coupling", "program": "dft", "known_error": "In our tests on 11 semiconductors with no atom heavier than tellurium, r²SCAN's split-off energies were typically 5% under the measured ones (in Carrier and Wei, arXiv:cond-mat/0403409), while its gaps are usually too narrow, and its spin splittings have had only one test against measurement (Sakano et al., arXiv:1205.3005)."}, "notes": ["The bands, and so the gap, were made self-consistent with spin–orbit coupling, with no atom moved.", "The crystal has an inversion, which with time reversal keeps every level twofold, so no band's spins are split.", "The remaining notes are on the crystal's structure and ground state.", "The ground state's two gaps alone don't show whether spin–orbit coupling has inverted the bands.", "Without spin–orbit coupling, a narrow gap in r²SCAN+rVV10 of a compound of Sb, Te, Hg or Tl can be too wide as well as too narrow.", "With spin–orbit coupling a gap in r²SCAN+rVV10 is usually too narrow, unless the bands are inverted, so it needn't be nearer the real one than the gap without."], "caution": "Some of these results are doubtful; see the notes after them.", "values": {"r²SCAN_gap_without_the_coupling_eV": 0.21, "r²SCAN_gap_with_the_coupling_eV": 0.07, "valence_top_at": "Γ", "conduction_bottom_at": "Γ", "valence_spin_splitting_meV": 0, "valence_spin_splitting_coefficient_α_eV_Å": 0, "conduction_spin_splitting_meV": 0, "conduction_spin_splitting_coefficient_α_eV_Å": 0}, "measured": ["Measured: band gap 0.34 eV (296 K, optical transmission)."], "structure": {"cell": {"a": 4.199, "c": 30.501}, "sites": [["Sb", "6c", 0, 0, 0.3919], ["Te", "6c", 0, 0, 0.218], ["Se", "3a", 0, 0, 0]], "relaxed_in": "r²SCAN+rVV10", "starting_structure": "a measured one from the Crystallography Open Database"}, "ground_state": {"method": "r²SCAN+rVV10", "program": "dft", "energy_above_hull_meV_per_atom": 0, "magnetic_order": "none"}, "notes_on_the_results": {"notes": ["In so narrow a gap the coupling may have inverted the bands, which this calculation doesn't check.", "Without the coupling, neither edge is a threefold level that lies clear of the other bands, so no split-off energy is given.", "The remaining notes are on the crystal's structure and ground state.", "Learned potentials relaxed some other structures of this formula and put them higher, and DFT didn't calculate them, so one may still be lower."]}, "run_times": {"this_property": ["r²SCAN single point, 2 runs (5 atoms): 5 s (100 k-points) and 5 s (338 k-points) on 4 vCPUs (AMD EPYC).", "r²SCAN single point with band energies, 3 runs (5 atoms, 169 k-points): from 4 s (bands at 3 k-points) to 8 s (bands at 88 k-points) on 4 vCPUs (AMD EPYC), summing to 16 s.", "r²SCAN+SOC single point with band energies (5 atoms, 100 k-points, with a search for the band edges): 37 s on 16 vCPUs (AMD EPYC).", "Together these used 12 vCPU-minutes."]}}